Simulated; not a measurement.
{"film": "amorphous La₂O₃", "guest": "Ru", "charge": "+2", "method": "Plane-wave PAW DFT in our DFT code, at Γ, in fixed periodic cells with one added atom of the guest. Many starts were proposed by a learned potential, and r²SCAN found every structure here, with a cutoff of 330 eV, coarse grids and a held total spin. Energies are single points at those structures, with a free spin and the program's search for lower electronic states, in r²SCAN, r²SCAN+rVV10 and PBEsol at 570 eV, and in HSE06 and DD-PBE0 at 510 eV. (The cutoffs are smooth, and the program's warnings quote their upper ends, 10% higher.) Another method may prefer another site, spin or path than r²SCAN's. DD-PBE0 is PBE0 with 1/ε∞ of exact exchange, here 0.24. A full shell with a wide gap was tested for a magnetic state only in r²SCAN. There is no spin–orbit coupling, and no thermal or zero-point term. A cell's highest filled and lowest empty Kohn–Sham levels are given where they lie at the guest, shifted for its images, which can put them outside the gap.", "cells": "The film is modelled by 6 periodic cells, with no surface, which were chosen from 9 for a low energy and a wide gap. First the learned potential PET-MAD-S 1.6 quenched them from the melt at a median rate of about 400 K/ps, with springs to keep hot anions from pairing. r²SCAN, in an earlier build of our DFT code, then aged each by keeping whichever of over 100 local disturbances lowered it, and r²SCAN+rVV10 relaxed it to zero stress. This record uses 1 of them. Cell 2 is left out, as its film partly crystallised during the searches. Cell 3 is left out, as its film partly crystallised during the searches.", "check_against_measurements": "This film and charge haven't been checked. In the method's main check, which it missed, singly charged ions' barriers in SiO₂ and As₂Se₃ were about a quarter too low. Six looser comparisons were from 56% too low to 31% too high, and four disputed or doubtful measurements were missed by factors of 2 to 9.", "known_errors": "Cells' barriers scatter by a median 21% of their mean. A missed chain leaves a barrier too high, and a missed site too low. Searched twice as hard from another seed, 11 barriers under 2.8 eV moved by a mean of 7% (37% at worst). Higher ones are usually too high: 11 moved by a mean of 12% (39% at worst), mostly downwards. The RPA, at r²SCAN's structures, differed from 113 full shells' barriers by a mean of 4%, and VASP's r²SCAN from 14 barriers by 1%. In cells four times as large, 9 barriers at charge +1 moved by a mean of 1.4%, and 3 other saddles weren't found again. Real films have rarer and deeper traps, and other defects, than a few small cells do.", "film_alone": {"atoms_in_a_cell": {"La": 42, "O": 63}, "density_g_per_cm3": 6.28, "r²SCAN_permittivity_at_Γ_as_a_median_of_three_cells": {"static": 26.45, "optical": 4.24}, "gap_at_Γ_eV": {"r²SCAN": 3.87, "r²SCAN+rVV10": 3.78, "PBEsol": 3.37, "HSE06": 4.91, "DD-PBE0": 5.56}}, "definitions": "A cell's barrier is the highest top on the lowest chain of hops found that takes the guest from its lowest site to a site at least 10 Å away, and counts from the lowest site. The search, in r²SCAN, pulled the guest from the low sites in many directions, ran elastic bands between some of them, converged the saddles that mattered, and relaxed to both sides of each. The other methods were run only at the first site and r²SCAN's one or two highest tops, so they can miss their own highest. It's that atom's own barrier, with no field and no other defect. The charge is the whole cell's, and the barrier has no correction for its images. The film's strain energy is that of its atoms as they stand, with the guest taken away, over the untouched film. Its lasting change compares the last site with the first, each emptied and relaxed. Two of the film's atoms count as bonded up to 0.33 Å over their covalent radii's sum, unless both are Si, Ge, B or P and they share two or more N, O or C neighbours. A bond is listed as broken or made only if their distance also changes by over 0.5 Å, and a metal's contacts with metals, Si or Ge aren't listed.", "this_charge's_mean_energy_over_the_stablest_at_mid-gap_eV": {"r²SCAN": 0.0, "HSE06": 0.0}, "mean_barrier_eV": {"r²SCAN": 3.27, "r²SCAN+rVV10": 3.24, "PBEsol": 3.44, "HSE06": 3.53, "DD-PBE0": 3.52}, "methods_spread_percent_of_r²SCAN's": 9, "rates": {"about": "log₁₀ of the rate a second of such a move, from each method's mean barrier, with an assumed prefactor of 10¹³ a second, no field, and the film and the charge unchanged. An error of 0.2 eV is 1.5 powers of ten at 400 °C.", "100 °C": {"r²SCAN": -31.2, "r²SCAN+rVV10": -30.8, "PBEsol": -33.5, "HSE06": -34.7, "DD-PBE0": -34.5, "r²SCAN's_slowest_and_fastest_cells": [-31.1, -31.1]}, "400 °C": {"r²SCAN": -11.5, "r²SCAN+rVV10": -11.3, "PBEsol": -12.8, "HSE06": -13.4, "DD-PBE0": -13.4, "r²SCAN's_slowest_and_fastest_cells": [-11.5, -11.5]}}, "by_cell": {"cell 1": {"search": "8 paths that a learned potential proposed, 199 pulls and 38 bands met 211 sites and 27 converged saddles, in 22,002 force calls, of which the last 3,025 gained little or nothing.", "barrier_eV": {"r²SCAN": 3.27, "r²SCAN+rVV10": 3.24, "PBEsol": 3.44, "HSE06": 3.53, "DD-PBE0": 3.52}, "r²SCAN": {"lowest_site": {"film's_bonds_changed": {"broken": {"La–O": 15}, "made": {"La–O": 15}}, "neighbours_Å": "O 1.93, O 1.94, O 2.04, O 2.16, La 3.65", "guest's_Bader_charge_e": 0.93, "cell's_moment_μB": 2.0, "guest's_Hirshfeld_moment_μB": 1.5, "highest_filled_level": {"over_the_film's_valence_edge_eV": 1.4, "share_on_the_guest": 0.68}, "lowest_empty_level": {"over_the_film's_valence_edge_eV": 2.69, "share_on_the_guest": 0.62}, "film's_strain_energy_eV": 4.3, "atoms_within_3.6_Å_of_the_guest_xyz": "O 0.38 -1.85 -0.39; O -0.32 1.64 0.99; O -2.02 -0.25 0.14; O 2.08 0.55 -0.18; La 1.91 0.43 2.26; La -1.69 2.69 -0.85; La -2.21 0.75 2.34; La 2.90 -1.05 -1.71; O -0.16 0.14 3.56; La -2.16 -2.74 0.83"}, "highest_top": {"distance_from_the_lowest_site_Å": 2.6, "film's_bonds_changed_since_then": {"broken": {"La–O": 18}, "made": {"La–O": 20}}, "neighbours_Å": "O 1.96, O 2.01, O 2.08, O 2.60", "guest's_Bader_charge_e": 0.95, "cell's_moment_μB": 2.0, "guest's_Hirshfeld_moment_μB": 1.6, "highest_filled_level": {"over_the_film's_valence_edge_eV": 1.2, "share_on_the_guest": 0.64}, "lowest_empty_level": {"over_the_film's_valence_edge_eV": 2.43, "share_on_the_guest": 0.5}, "film's_strain_energy_eV": 5.64}, "hops": [{"neighbours_at_the_top_Å": "O 1.90, O 1.99, O 2.00, O 2.47", "neighbours_there_Å": "O 1.93, O 2.03, O 2.06, O 2.11, La 3.62", "guest_moves_Å": 0.3, "film's_largest_move_Å": 2.6, "lesser_sites_passed": 3}, {"neighbours_at_the_top_Å": "O 1.96, O 2.01, O 2.08, O 2.60", "neighbours_there_Å": "O 1.94, O 1.97, O 2.05, O 2.20, La 2.79", "guest_moves_Å": 5.0, "film's_largest_move_Å": 1.6, "lesser_sites_passed": 3}, {"neighbours_at_the_top_Å": "O 1.96, O 2.02, O 2.16, O 2.37, O 2.52, La 2.80", "neighbours_there_Å": "O 1.92, O 1.97, O 2.04, O 2.04, La 2.80", "guest_moves_Å": 2.6, "film's_largest_move_Å": 1.2, "lesser_sites_passed": 4}, {"neighbours_at_the_top_Å": "O 2.01, O 2.01, O 2.08, O 2.12, La 2.80", "neighbours_there_Å": "O 1.95, O 1.96, O 2.08, O 2.10, La 3.25", "guest_moves_Å": 2.1, "film's_largest_move_Å": 2.1, "lesser_sites_passed": 3}, {"neighbours_at_the_top_Å": "O 1.89, O 1.95, O 2.18, O 2.59, La 3.71", "neighbours_there_Å": "O 1.89, O 2.01, O 2.12, O 2.15", "guest_moves_Å": 2.5, "film's_largest_move_Å": 2.1, "lesser_sites_passed": 2}, {"top_is": "the highest point of a pull or a band, as no saddle converged", "neighbours_at_the_top_Å": "O 1.94, O 2.01, O 2.10, O 2.22, La 2.85", "neighbours_there_Å": "O 1.89, O 2.02, O 2.10, O 2.12, La 2.96", "guest_moves_Å": 0.2, "film's_largest_move_Å": 1.4}], "film's_bonds_changed_at_the_end": {"broken": {"La–O": 33}, "made": {"La–O": 36}}, "lasting_change_in_the_film_eV": 0.9}}}, "doubts": ["Some of these results are doubtful; see the notes after them."], "notes_on_the_results": {"doubts": ["In cell 1 the guest leaves the film damaged, so a lower way probably exists, which may be a collective one."]}, "run_times": ["further relaxations at one charge, in r²SCAN at the searches' cutoff, in our DFT code (106 atoms): 253 s on one H200.", "a stretch of the search for hops, in r²SCAN at the searches' cutoff, in our DFT code, 2 runs (106 atoms): 1,007 to 3,180 s each on one H200.", "searches for saddles and their ends with a learned potential, and not DFT, 2 runs (106 atoms): 695 to 1,000 s each on one shared H100.", "saddles from proposed paths, in r²SCAN at the searches' cutoff, in our DFT code (106 atoms): 746 s on one H200.", "bands that could complete a lower chain, in r²SCAN at the searches' cutoff, in our DFT code, 2 runs (106 atoms): 132 to 195 s each on one H100.", "a stretch of the search for hops, in r²SCAN at the searches' cutoff, in our DFT code (106 atoms): 1,372 s on one H100.", "single points in r²SCAN, with the search for lower states, in our DFT code, 4 runs (105 to 106 atoms): 161 to 2,193 s each on 8 vCPUs (AMD EPYC 9755).", "single points in r²SCAN, then r²SCAN+rVV10, then PBEsol, with the search for lower states, in our DFT code, 2 runs (106 atoms): 410 to 1,013 s each on 8 vCPUs (AMD EPYC 9755, Intel Xeon Platinum 8488C).", "single points in HSE06, then DD-PBE0, with the search for lower states, in our DFT code, 2 runs (106 atoms): 49 to 56 s each on one H100.", "relaxations of the film with the guest taken out, in r²SCAN at the searches' cutoff, in our DFT code (105 atoms): 1,073 s on 4 vCPUs (AMD EPYC 9755)."]}